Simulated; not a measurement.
{"formula": "CoGeF6", "space_group": "R-3", "property": "electronic permittivity and Born charges", "method": {"name": "HSE06 perturbation theory, with the ions held, on the structure from r²SCAN+U (U = 2.3 eV on Co), in its magnetic order", "program": "dft", "known_error": "In our tests of HSE06 on 15 magnetic insulators, beside four in which it gave no value or didn't finish, the electronic permittivity was typically 6% from the measured one, and no crystal's mean error was much over 10%, except in two compounds of Eu, whose values were 20 and 51% too high."}, "notes": ["The indices and the reflectance, at normal incidence, hold well below the gap and above the vibrations, and the polarisability is by Clausius and Mossotti's relation. A single permittivity is a mean over directions, and the single index and the reflectance follow from the mean electronic permittivity. The principal indices are listed lowest first, and the birefringence is their spread.", "Tensors have x along a and y in the plane of a and b, and a Born tensor is that of the atom at its site's listed position, with a row for each direction of the field.", "The structure's stability wasn't tested in HSE06.", "The remaining notes are on the crystal's structure and ground state.", "In our tests on five chlorides and bromides, the gap in r²SCAN with a U was up to 1.5 eV too narrow. We have tested no fluoride, whose gap may be several eV too narrow.", "r²SCAN+U can choose the wrong magnetic order, or give one to a crystal that really has none."], "values": {"electronic_permittivity": 2.19, "refractive_index": 1.48, "principal_refractive_indices": [1.478, 1.478, 1.486], "birefringence": 0.008, "reflectance_below_the_gap": 0.038, "electronic_polarisability_Å3_per_formula_unit": 6.45, "electronic_permittivity_tensor": [[2.18, 0, 0], [0, 2.18, 0], [0, 0, 2.21]], "born_charges_e": [{"site": "Co", "mean": 2.35, "tensor": [[2.3, -0.2, 0], [0.2, 2.3, 0], [0, 0, 2.46]]}, {"site": "Ge", "mean": 3.84, "tensor": [[3.81, 0.32, 0], [-0.32, 3.81, 0], [0, 0, 3.91]]}, {"site": "F", "mean": -1.03, "tensor": [[-1.13, -0.31, 0.41], [-0.27, -0.91, 0.29], [0.42, 0.29, -1.06]]}]}, "structure": {"cell": {"a": 4.989, "c": 13.224}, "sites": [["Co", "3a", 0, 0, 0], ["Ge", "3b", 0, 0, 0.5], ["F", "18f", 0.0256, 0.386, 0.2452]], "relaxed_in": "r²SCAN+U (U = 2.3 eV on Co)", "starting_structure": "a calculated one, made by putting other elements into a structure from the Materials Project or the Crystallography Open Database and relaxing it with the learned potential PET-OMat"}, "ground_state": {"method": "r²SCAN+U", "program": "dft", "energy_above_hull_meV_per_atom": 0, "magnetic_order": "antiferromagnetic"}, "run_times": {"this_property": ["HSE06 single point (16 atoms, 16 k-points, spin-polarised): 34 s on 16 vCPUs (AMD EPYC).", "HSE06 DFPT permittivity and Born charges with their ground state (16 atoms, 16 k-points, further k-points of its own for the field's response, spin-polarised): 86 s on 16 vCPUs (AMD EPYC).", "Together these used 32 vCPU-minutes."]}}